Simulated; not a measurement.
{"formula": "La2OSeF2", "space_group": "R-3m", "property": "point defect", "of": {"defect": "Cl on O's site"}, "method": {"name": "r²SCAN supercell at one k-point, searched from several starting structures in PBEsol, relaxed in VASP, given its energies by single points in our DFT code, corrected for its size, and set against HSE06's band edges", "program": "VASP 6.6.1 for the supercells' structures, with our DFT code for their energies, our DFT code for the band edges and the permittivity, and pydefect 0.10.1 for the correction", "known_error": "Twenty donors' levels were 0.15 eV from measured ones on average, but the seven deeper than 0.1 eV were 0.4 off and the worst 1.4; formation energies were 0.5 eV off for Schottky and Frenkel pairs, nearly all in halides, and a like calculation of neutral oxygen vacancies was 0.8 eV off. All those tests but the oxygen vacancies' had VASP's energies for the supercells, and not our DFT code's. The cells weren't relaxed again in our DFT code, which would usually change the energies only slightly."}, "notes": ["Charges from +1 to −1 were calculated, in a supercell of 84 atoms whose images lie 11.0 Å apart. There, at one mean-value k-point, away from Γ, VASP relaxed ten defect structures with PBEsol, and then, with r²SCAN, the best at each charge that the defect held. A relaxation stops, often at its first step in the second functional, once it is predicted to gain under 4 meV more in the first or 8 meV in the second, and that gain is counted. One that runs out of steps may have up to 50 meV left. The size correction (after Kumagai and Oba) uses a static permittivity of 15.7 to 15.9 by axis.", "The remaining notes are on the crystal's structure and ground state.", "The gap in r²SCAN is typically 20 to 30% too narrow, by our tests."], "caution": "Some of these results are doubtful; see the notes after them.", "structure": {"cell": {"a": 4.154, "c": 44.643}, "sites": [["La", "6c", 0, 0, 0.1332], ["La", "6c", 0, 0, 0.2934], ["O", "6c", 0, 0, 0.1862], ["Se", "6c", 0, 0, 0.4207], ["F", "6c", 0, 0, 0.0358], ["F", "6c", 0, 0, 0.348]], "relaxed_in": "r²SCAN", "starting_structure": "a calculated one from the Open Quantum Materials Database"}, "values": {"host_band_gap_eV": 3.76, "stable_charges": null, "transition_levels": [{"charges": "+1/0", "above_valence_band_eV": null, "below_conduction_band_eV": null}], "formation_energy_with_fermi_level_at_valence_band_top_eV": {"+1": -1.35, "0": null}, "formation_energy_with_fermi_level_in_mid_gap_eV": 0.53, "growth_for_these_energies": {"favours_the_defect": "most", "chemical_potentials_from_elements_at_0_K_eV": {"Cl": -3.65, "O": -5.59}, "in_equilibrium_with": ["solid La₂O₂Se from the Materials Project", "solid LaSe from the Materials Project", "solid LaOCl from the Materials Project"]}}, "ground_state": {"method": "r²SCAN", "program": "our DFT code", "energy_above_hull_meV_per_atom": 16, "magnetic_order": "none"}, "notes_on_the_results": {"notes": ["Aligned by the mean electrostatic potential, HSE06's valence-band top lies 0.31 eV below r²SCAN's, and its conduction-band bottom 0.37 eV above r²SCAN's, whose gap is 3.08 eV with the supercell's settings. Unless it is said below, a deep level stays put while those edges move, so its depth changes by that edge's shift.", "The formation energies and levels are from single points in our DFT code with r²SCAN, at the same k-point, on the structures that VASP relaxed: the perfect cell's and the defect's at charges of +1, 0 and −1. The elements' energies are our DFT code's too, as the chemical potentials are. The structures, the spins, the orbitals that decide which states count and the trapped electron's binding are VASP's. So are r²SCAN's own gap and band edges above.", "The level (+1/0) isn't settled: at a charge of 0, the search for a trapped electron found only one that has at most a quarter of its orbital on any one atom, and whose depth this method can't give. Such a carrier can still be a small polaron that one atom shares with its neighbours. By r²SCAN or r²SCAN+rVV10, with the self-interaction taken out, most that we examined had over two thirds of their orbital on seven atoms. At a charge of −1 the electron has a wide orbital made of the band's own states, so that electron's energy is counted from the conduction-band bottom, and moves with it from r²SCAN to HSE06.", "At a charge of +1, it has 4 La at 2.76 Å and 3 O at 3.05 Å, where O had 4 La at 2.37 to 2.48 Å and 3 O at 2.97 Å. At a charge of −1, it has 4 La at 2.75 to 2.80 Å and 3 O at 3.01 to 3.11 Å, where O had 4 La at 2.37 to 2.48 Å and 3 O at 2.97 Å.", "These energies put the crystal 2 meV per atom above its competing phases of other formulas, which is within the functional's error, so it is taken as level with them, which narrows the chemical potentials' range or fixes them.", "Much of the conduction-band bottom lies on La, whose 4f levels r²SCAN misplaces, so the defect's levels are less sure than usual. At a charge of −1 the extra electrons spread widely from each of the search's usual starting structures that settled in PBEsol, whose conduction band lies too low. A DX centre isn't ruled out.", "These further numbers aren't settled. A state at a charge of 0 isn't counted, since a carrier might trap itself more deeply. If it is counted, then by r²SCAN's own states, at +1, 0 and −1, (+1/0) lies 0.79 eV below the conduction-band bottom. At a charge of 0 the search for a trapped electron found one that is bound by 0.76 eV, but only 20% of it lies on its leading atom. The distortion that traps the electron costs 0.75 eV, so that its light would peak at 2.25 eV.", "Whether a charge more negative than 0 is stable isn't known, since that turns on an energy that this method can't give.", "These numbers aren't settled, and are only for information. The charges that came out stable are +1 and −1. With the Fermi level at the valence-band top, the formation energy came out at 2.33 eV or less at a charge of 0 and 5.78 eV at −1. A bound isn't a run's energy, but that of the next charge with a weakly bound carrier added. Counted from the valence-band top, the runs put the level (+1/−1) at 3.56 eV.", "Cl₂, F₂ and O₂ are taken as no richer than at 1000 K and 1 bar, and all else is at 0 K. With the Fermi level less than 1.35 eV above the valence-band top its energy is below zero, so it would form until it had pushed the Fermi level back.", "Only the nearest neighbours are listed, so longer bonds may be left out. HSE06 often makes so wide a gap too narrow, by a few tenths of an eV or, in the widest, by over 2 eV, so levels may lie further from one edge or both than is given, and one just inside the true gap may be missed. The edges' error also passes into the formation energies of charged states, and of those with a shallow or localised carrier.", "The remaining notes are on the crystal's structure and ground state.", "The crystal lies 16 meV per atom above another structure of this formula, one from OQMD in space group P6_3/m."]}, "run_times": {"this_property": ["Our DFT code, r²SCAN single point, 5 runs: from 5 s (12 atoms, 49 k-points) to 3.1 min (84 atoms, 1 k-point, spin-polarised) on 4 vCPUs, summing to 7.5 min.", "Our DFT code, HSE06 single point with band energies (12 atoms, 25 k-points, bands at 3 k-points): 45 s on 16 vCPUs (AMD EPYC).", "Our DFT code, r²SCAN single point with band energies (12 atoms, 100 k-points, bands at 4 k-points): 11 s on 4 vCPUs (AMD EPYC).", "Our DFT code, r²SCAN DFPT Γ-point phonons, permittivity and Born charges with their ground state (12 atoms, 49 k-points, further k-points of its own for the field's response): 29 s on 16 vCPUs (AMD EPYC).", "pydefect, finite-size charge corrections, 16 runs: 2 to 4 s each on 4 vCPUs, summing to 38 s.", "Its runs, timed or not, include those on the perfect crystal, and any on an element, but not those behind its hull of competing phases."]}}